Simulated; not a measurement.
{"formula": "KYO2", "space_group": "R-3m", "property": "refractive index and optical absorption", "method": {"name": "r²SCAN by independent particles, moved to HSE06's gap, without excitons, local fields, phonons or spin–orbit coupling", "program": "dft", "known_error": "In our tests on 54 crystals with direct gaps over 1.2 eV, it missed the refractive index measured below the gap by 3% on average, while Abbe numbers were about a quarter too high, and absorption near the edge was often only half the measured."}, "notes": ["Coordinates of k are in the reciprocal axes of the conventional cell.", "The remaining notes are on the crystal's structure and ground state.", "The gap in r²SCAN is typically 20 to 30% too narrow, by our tests."], "structure": {"cell": {"a": 3.456, "c": 18.581}, "sites": [["K", "3a", 0, 0, 0], ["Y", "3b", 0, 0, 0.5], ["O", "6c", 0, 0, 0.2288]], "relaxed_in": "r²SCAN", "starting_structure": "a calculated one from the Materials Project"}, "values": {"refractive_index_at_long_wavelengths": 1.8, "electronic_permittivity": 3.23, "refractive_index_at_589_nm": 1.82, "refractive_index_at_589_nm_by_polarisation": {"across c": 1.85, "along c": 1.78}, "birefringence_at_long_wavelengths": 0.066, "birefringence_at_589_nm": 0.071, "abbe_number": 43, "onset_of_direct_absorption_at_1_per_μm_eV": 5.81, "onset_above_band_gap_eV": 0.19, "onset_of_direct_absorption_at_10_per_μm_eV": 5.97, "direct_absorption_at_589_nm_per_μm": 0, "efficiency_of_an_ideal_solar_cell_0.5_μm_thick_by_direct_absorption_percent": 0.0}, "ground_state": {"method": "r²SCAN", "program": "dft", "energy_above_hull_meV_per_atom": 0, "magnetic_order": "none"}, "notes_on_the_results": {"notes": ["Every transition is moved up by 1.02 eV, which makes the least direct gap 5.81 eV, as in HSE06. The band gap in HSE06 is 5.62 eV, and without phonons nothing is absorbed between the two.", "The transition across r²SCAN's least direct gap, at the zone-boundary point k = (0, 0.5, 1), is allowed: its Kane energy 2|p|²/m is 1.13 eV, as a mean over polarisations (0.66 across c and 2.1 along c). Another strong transition lies only 0.04 eV higher, and isn't counted.", "The polarisations' onsets lie close together: their spread, from where one reaches 1 per μm to where all do, is 0.01 eV.", "Up to 13 eV, the mean ε₂, smoothed, has 5 peaks, of which the lowest in energy and the most prominent are 2.9 at 7.1 eV, 2.9 at 8.1 eV, 4.3 at 9.9 eV and 4.6 at 11.5 eV.", "The onsets share the error of HSE06's gap. In our tests on crystals other than halides to which it gave 4 to 6 eV, HSE06 missed 14 measured band gaps by 0.4 eV on average, nearly always too narrow, and 28 edges of absorption by as much, either way."]}, "run_times": {"this_property": ["HSE06 single point with band energies (4 atoms, 100 k-points, bands at 3 k-points): 7 s on 16 vCPUs (AMD EPYC).", "r²SCAN single point with independent-particle optics, 2 runs (4 atoms, 256 k-points): 4 s (1 k-point for the optics, 14 empty bands) and 30 s (19 empty bands) on 4 vCPUs (AMD EPYC).", "Together these used 4.1 vCPU-minutes."]}}